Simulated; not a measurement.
{"formula": "RbNaAuAs", "space_group": "P2_1/m", "property": "Mössbauer parameters", "of": {"nucleus": "197Au"}, "method": {"name": "r²SCAN+rVV10", "program": "dft", "known_error": "Those of linear gold(I) were 11 to 38% too small, and those of square-planar gold(III) up to 1.9 mm/s off, most of all where the measured one is near zero."}, "notes": ["Spin–orbit coupling is left out, which can move the gradients at and beside Au. In our tests it moved some heavy elements' by next to nothing, and Bi's in Bi₂Se₃ by over half.", "The line was fitted to shifts from −1.47 to +2.45 mm/s, so one outside that range may be further off.", "The remaining notes are on the crystal's structure and ground state.", "With spin–orbit coupling a gap in r²SCAN+rVV10 is usually too narrow, so it needn't be nearer the real one than the gap without."], "caution": "The crystal's structure or ground state is in some doubt; see the notes after the results.", "structure": {"cell": {"a": 5.86, "b": 5.835, "c": 6.586, "beta": 105.74}, "sites": [["Rb", "2e", 0.4469, 0.25, 0.8282], ["Na", "2e", 0.8245, 0.25, 0.5185], ["Au", "2a", 0, 0, 0], ["As", "2e", 0.2249, 0.25, 0.2983]], "relaxed_in": "r²SCAN+rVV10", "starting_structure": "a calculated one from the Open Quantum Materials Database"}, "values": {"sites": {"Au": {"isomer_shift_mm_per_s": null, "quadrupole_splitting_mm_per_s": -5.29, "Vzz_1e21_V_per_m2": -48.0, "asymmetry": 0.49, "Vzz_axis": "towards a neighbouring As"}}}, "ground_state": {"method": "r²SCAN+rVV10", "program": "dft", "energy_above_hull_meV_per_atom": 32, "magnetic_order": "none"}, "notes_on_the_results": {"notes": ["The parameters are for atoms at rest. Velocities are for the γ ray of 77.3 keV. The splitting has the sign of eQVzz, for the ground level's tabulated quadrupole moment Q of +547 mb (Stone, IAEA, INDC(NDS)-0833, 2021).", "At Au the isomer shift comes out as +3.33 mm/s.", "By Löwdin's projections in the DFT code, Au's d orbitals hold 9.74 electrons, and dxy + dx²−y² − (dxz + dyz)/2 − dz² is +0.17, with z along the axis of Vzz. These counts move charge from anions to cations, so they compare only between sites with like neighbours, and to about 0.03 electron. A positive imbalance makes Vzz more positive, but uneven p orbitals, which aren't counted, often outweigh it.", "The isomer shift is against a source in Pt, from the density at the nucleus by a straight line that is fitted to the measured shifts of 12 sites. It misses those by nearly a fifth of their range, so the shift isn't given as a value.", "The remaining notes are on the crystal's structure and ground state.", "At its size, the gap in r²SCAN+rVV10 is typically 20 to 40% too narrow, by our tests, and can be under half the real one."]}, "run_times": {"this_property": ["r²SCAN+rVV10 single point with electric field gradients (8 atoms, 200 k-points): 22 s on 4 vCPUs (Intel Xeon).", "r²SCAN+rVV10 single point (8 atoms, 200 k-points): 57 s on 4 vCPUs (Intel Xeon).", "Together these used 5.3 vCPU-minutes."]}}